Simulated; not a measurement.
{"formula": "ScZrCr4", "space_group": "I-4m2", "property": "orbital make-up of the electronic states", "method": {"name": "r²SCAN, with Löwdin's projections of the states", "program": "our DFT code", "known_error": "In our tests on 61 crystals, our DFT code and VASP agreed within 0.05 eV on a centre and 1 point on a share nine times in ten, but another choice of orbitals often changes a share by 10 to 60% of itself, and typically moves a centre by 0.1 eV, or by 0.3 for an early metal's d and 0.7 for a metal's p."}, "notes": ["Our DFT code projects the states on free atoms' orbitals, made orthogonal by Löwdin's method, and our own script averages over energy, so counts and shares are approximate.", "A shell's centre is the mean energy of the middle 80% of its filled states, over all its element's atoms, and its marks are the means around their 10% and 90% points. Its count includes its share of the bonds, so a formally empty shell has one too.", "Energies are from the Fermi level, and states are counted down to −17 eV. A shell may have gaps between its marks, so its centre is a mean and needn't be a level. Weight in a distant band can pull a mark far out, and the centre too.", "Densities of states are of both spins, and are converged to about 5%, except beside narrow peaks and in dips. Those at the Fermi level are averaged over about 0.1 eV, so beside a steep edge they take in its tail.", "The rest of the states lies in shells that aren't named, such as most elements' outer s, or in no orbital, as between the atoms. Most metals' empty p shells aren't projected on, so their neighbours' counts and shares take in part of that weight.", "The d shell of Sc is wide enough to take in part of the neighbours' states, so its weight in the filled states and at the Fermi level can be too high.", "The remaining notes are on the crystal's structure and ground state.", "r²SCAN puts the magnetic metals Cr, Fe and Co too low in energy beside many of their compounds, so one that has been made can seem unstable, most of all where that element is among its competing phases.", "r²SCAN can give a metal moments that are too large, or that the real one lacks, and can choose the wrong order.", "r²SCAN's large moments on Cr made several metals' volumes over 5% too large in our tests."], "structure": {"cell": {"a": 5.457, "c": 6.925}, "sites": [["Sc", "2a", 0, 0, 0], ["Zr", "2c", 0, 0.5, 0.25], ["Cr", "8i", 0.2497, 0, 0.3756]], "relaxed_in": "r²SCAN", "starting_structure": "a calculated one from the Alexandria database"}, "values": {"filled_shells": {"Sc 3d": {"electrons_per_atom": 1.8, "centre_eV": -1.4, "lower_mark_eV": -3.3, "upper_mark_eV": -0.1}, "Zr 4d": {"electrons_per_atom": 3.1, "centre_eV": -1.58, "lower_mark_eV": -3.3, "upper_mark_eV": -0.2}, "Cr 3d": {"electrons_per_atom": 5.0, "centre_eV": -1.91, "lower_mark_eV": -3.1, "upper_mark_eV": -0.6}}, "states_at_the_fermi_level_per_eV_per_atom": 1.08, "mean_states_per_eV_per_atom_in_ranges_from_the_fermi_level": {"−1.5 to 0 eV": 1.08, "−0.3 to 0 eV": 1.08, "0 to 0.3 eV": 0.94, "0 to 1.5 eV": 0.91}, "shares_at_the_fermi_level_percent": {"Cr 3d": 45, "Zr 4d": 21, "Sc 3d": 19, "the rest": 15}, "states_at_the_fermi_level_per_eV_per_atom_of_its_element": {"Sc 3d": 1.25, "Zr 4d": 1.35, "Cr 3d": 0.74}}, "ground_state": {"method": "r²SCAN", "program": "our DFT code", "energy_above_hull_meV_per_atom": 157, "magnetic_order": "antiferromagnetic"}, "notes_on_the_results": {"notes": ["Within 1.5 eV of the Fermi level the density of states, per eV and atom and averaged over about 0.1 eV, is highest (1.63) at −0.90 eV. It stays above half of that from −1.28 to −0.53 eV. Within 1.5 eV of the Fermi level it is lowest (0.59) at +0.45 eV.", "The remaining notes are on the crystal's structure and ground state.", "The crystal's relaxation began in space group F-43m with 6 atoms in the primitive cell, and didn't keep that symmetry."]}, "run_times": {"this_property": ["Our DFT code, r²SCAN single point with density of states (6 atoms, 9×9×9 k-mesh, 17×17×17 k-mesh for the density of states, spin-polarised): 94 s on 16 vCPUs (AMD EPYC)."]}}